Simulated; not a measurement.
{"formula": "MgZn2WN4", "space_group": "I-42m", "property": "Seebeck coefficient against doping and temperature", "of": {"carriers": "holes"}, "method": {"name": "Boltzmann equation at a constant relaxation time, on HSE06's bands with spin–orbit coupling, as our own script fitted them to its levels and r²SCAN's", "program": "The DFT code and BoltzTraP2 26.3.1", "known_error": "In our only tests with gaps over 1 eV in r²SCAN, on three oxides and TiCoSb, whose gaps reach 2.2 eV, it fell short of all 14 measured coefficients, typically by a third."}, "notes": ["BoltzTraP2 interpolated the bands from 153 k-points that symmetry leaves distinct, and misses further points near the edges by about 1 meV.", "Each mass is that of one parabolic band with as many holes and the same conductivity or Seebeck coefficient.", "The values without an axis are for grains of all orientations side by side.", "While one sign of carrier conducts, the coefficient depends on how the relaxation time changes with energy, and not on its length. The second set of values has scattering in proportion to the density of states, which in doped crystals missed measurements by more, nearly always falling short, and sometimes had the wrong sign.", "Doping only moves the Fermi level in the static crystal's bands, which is crude at 10²¹ per cm³. Phonon drag and polarons are left out, and whether the crystal can be so doped or so heated isn't calculated.", "The remaining notes are on the crystal's structure and ground state.", "The gap in r²SCAN is typically 20 to 30% too narrow, by our tests."], "caution": "Some of these results are doubtful; see the notes after them.", "values": {"net_doping_per_cm3": [1e+18, 1e+19, 1e+20, 1e+21], "seebeck_coefficient_microvolt_per_K": {"300 K": [591, 397, 230, 107], "600 K": [745, 547, 354, 183], "900 K": [814, 616, 419, 232]}, "seebeck_coefficient_with_scattering_by_density_of_states_microvolt_per_K": {"300 K": [444, 251, 92, 38], "600 K": [601, 404, 217, 87], "900 K": [695, 497, 304, 141]}, "seebeck_coefficient_by_axis_microvolt_per_K": {"a": {"300 K": [594, 401, 234, 113], "600 K": [747, 549, 355, 181], "900 K": [809, 611, 414, 224]}, "c": {"300 K": [582, 388, 217, 90], "600 K": [741, 543, 351, 192], "900 K": [829, 631, 435, 253]}}, "conductivity_over_relaxation_time_1e18_per_ohm_m_s": {"300 K": [0.024, 0.24, 2.2, 18], "600 K": [0.018, 0.18, 1.8, 16], "900 K": [0.015, 0.15, 1.5, 14]}, "conductivity_over_relaxation_time_by_axis_1e18_per_ohm_m_s": {"a": {"300 K": [0.026, 0.26, 2.4, 21], "600 K": [0.021, 0.21, 2.0, 19], "900 K": [0.017, 0.17, 1.7, 16]}, "c": {"300 K": [0.02, 0.2, 1.8, 13], "600 K": [0.014, 0.14, 1.4, 12], "900 K": [0.012, 0.12, 1.2, 11]}}, "fermi_level_below_the_valence_band_top_eV": {"300 K": [-0.09, -0.03, 0.03, 0.14], "600 K": [-0.28, -0.16, -0.04, 0.1], "900 K": [-0.5, -0.32, -0.14, 0.05]}, "conductivity_mass_in_electron_masses": {"300 K": [1.2, 1.2, 1.3, 1.6], "600 K": [1.5, 1.5, 1.6, 1.7], "900 K": [1.8, 1.8, 1.8, 2.0]}, "seebeck_mass_in_electron_masses": {"300 K": [2.1, 2.2, 2.7, 3.9], "600 K": [3.5, 3.5, 3.6, 4.1], "900 K": [4.0, 4.0, 4.0, 4.2]}, "highest_power_factor_over_relaxation_time_1e10_W_per_m_K2_s": {"300 K": 21, "600 K": 55, "900 K": 78}, "doping_at_that_power_factor_per_cm3": {"300 K": 1e+21, "600 K": 1e+21, "900 K": 1e+21}, "seebeck_coefficient_at_that_power_factor_microvolt_per_K": {"300 K": 107, "600 K": 183, "900 K": 232}, "gap_of_these_bands_eV": 3.53}, "structure": {"cell": {"a": 4.699, "c": 8.965}, "sites": [["Mg", "2a", 0, 0, 0], ["Zn", "4d", 0, 0.5, 0.25], ["W", "2b", 0, 0, 0.5], ["N", "8i", 0.2305, 0.2305, 0.3804]], "relaxed_in": "r²SCAN", "starting_structure": "a calculated one from the Alexandria database"}, "ground_state": {"method": "r²SCAN", "program": "dft", "energy_above_hull_meV_per_atom": 10, "magnetic_order": "none"}, "notes_on_the_results": {"notes": ["The bands are r²SCAN's, corrected by a fit to HSE06's own levels at 46 k-points. Near the edges the fit misses a point that is left out of it by about 2 meV, on average.", "The bands have a gap of 3.53 eV, against a gap of 2.60 eV in r²SCAN with spin–orbit coupling.", "Within 0.3 eV of their top, the valence bands have maxima at the zone-boundary point k = (0, 0, 1) (one valley), at a point near k = (0.45, 0.45, 0) (4 valleys, in one spin–orbit branch, 0.05 eV lower), at the zone-boundary point k = (0.5, 0.5, 0) (2 valleys, in one spin–orbit branch, 0.07 eV lower), at the zone-boundary point k = (0, 0, 1) (one valley, 0.14 eV lower) and further off at other points. Here k is in the reciprocal axes of the conventional cell. Valleys with a barrier of under 15 meV between them count as one. Where the coupling parts the spins, a valley that is named for a point may lie beside it.", "The highest power factor is sought among the dopings of 10¹⁷ to 10²¹ per cm³ that give the coefficient the carriers' own sign, and leave the Fermi level within 0.5 eV of the gap. At 300, 600 and 900 K it is still rising at one of those limits."]}, "run_times": {"this_property": ["r²SCAN+SOC single point with band energies, 2 runs (8 atoms, 5×5×5 k-mesh): 13 s (bands at 50 k-points) and 19 s (bands at 85 k-points) on 16 vCPUs (Intel Xeon).", "r²SCAN+SOC single point with band energies, 4 runs (8 atoms, 5×5×5 k-mesh): from 13 s (bands at 10 k-points) to 43 s (bands at 20 k-points) on 4 vCPUs (Intel Xeon), summing to 91 s.", "Gaussian-process model of a hybrid's correction to the bands, 3 runs: 1 to 2 s each on 4 vCPUs (AMD EPYC), summing to 4 s.", "HSE06+SOC single point with band energies, 2 runs (8 atoms, 75 k-points, light settings): 63 s (bands at 15 k-points) and 96 s (bands at 19 k-points) on 16 vCPUs (Intel Xeon).", "BoltzTraP2, band interpolation and Boltzmann transport (8 atoms, 14 bands, 153 irreducible k-points): 8 s on 4 vCPUs (AMD EPYC).", "BoltzTraP2, band interpolation and search for valleys (8 atoms, 14 bands, 153 irreducible k-points): 2 s on 4 vCPUs (AMD EPYC).", "Together these used 58 vCPU-minutes."]}}